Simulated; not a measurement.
{"formula": "LiAg2SbSe4", "space_group": "I-4", "property": "band gap", "method": {"name": "HSE06, without phonons or spin–orbit coupling, but for the values that name the coupling", "program": "dft", "known_error": "In our tests on 80 compounds of Cu or Ag, HSE06 missed the measured gap by 0.35 eV on average, and was usually too narrow."}, "notes": ["The change that spin–orbit coupling makes to the gap is from HSE06 made self-consistent with it."], "values": {"band_gap_eV": 1.17, "gap_type": "direct", "valence_top_at": "Γ", "conduction_bottom_at": "Γ", "least_direct_gap_eV": 1.17, "band_gap_with_spin_orbit_eV": 1.11, "least_direct_gap_with_spin_orbit_eV": 1.11}, "structure": {"cell": {"a": 6.005, "c": 11.605}, "sites": [["Li", "2a", 0, 0, 0], ["Ag", "2b", 0, 0, 0.5], ["Ag", "2c", 0, 0.5, 0.25], ["Sb", "2d", 0, 0.5, 0.75], ["Se", "8g", 0.2319, 0.2522, 0.8771]], "relaxed_in": "r²SCAN+rVV10", "starting_structure": "a calculated one from the Alexandria database"}, "ground_state": {"method": "r²SCAN+rVV10", "program": "dft", "energy_above_hull_meV_per_atom": 41, "band_gap_eV": 0.59, "band_gap_with_spin_orbit_eV": 0.55, "magnetic_order": "none"}, "run_times": {"this_property": ["HSE06 single point with band energies (8 atoms, 75 k-points, bands at 3 k-points): 48 s on 16 vCPUs (Intel Xeon).", "HSE06 single point (8 atoms, 16 k-points): 12 s on 16 vCPUs (Intel Xeon).", "HSE06+SOC single point (8 atoms, 16 k-points): 64 s on 16 vCPUs (Intel Xeon).", "Together these used 33 vCPU-minutes."]}}